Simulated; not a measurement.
{"step": "SiH2OC(CH3)(CHC(CH3)(O))* → SiHOC(CH3)(CHC(CH3)(O))* + H*", "face": "Ni(111)", "about": "Part of a network of reactions for the thermal atomic layer deposition of Ni on itself. The slab was cut from the crystal at rev-vdW-DF2's lattice (a = 3.497 Å), and is 6.1 Å thick, with its lowest 50% of atoms held. It's a magnet in rev-vdW-DF2, with up to 0.7 μB on an atom, and the learned potentials that proposed its structures take no spin. In rev-vdW-DF2's tests of this slab with Cl, CO and an adatom, a finer k-mesh than the energies' moved an energy of adsorption by up to 0.01 eV (0.8%), a wider cell (where the site was the same) by 0.007 eV (0.4%), and more held layers by 0.01 eV (0.6%), where the percentages are of those energies' mean size. r²SCAN+rVV10 makes the clean slab a stronger magnet than rev-vdW-DF2 does (0.81 μB an atom against 0.65), and can stand apart on it: counted from CH₄ and H₂, it puts a C atom 0.48 eV higher, against at most 0.13 on the pure metals without spin.", "method": "Plane-wave PAW DFT in our DFT code. rev-vdW-DF2 made the structures and vibrations, from starts that learned potentials proposed, and r²SCAN+rVV10, optB88-vdW and RPBE are single points on those structures. optB88-vdW is close kin to rev-vdW-DF2, so their agreement shows little, and RPBE has no dispersion, so it binds large fragments too weakly. A star marks what is adsorbed. Each fragment is alone in its cell on a clean face, where a film that grows is crowded and rough. Energies are electronic, with no zero-point energy unless they say so. The slab is Ni64, with its lowest 32 atoms held, in a cell of 0.85 nm² by 22.5 Å, with a dipole correction. Its k-mesh is 2×2 shifted for structures and 3×3 shifted for energies, which are extrapolated from a Gaussian smearing of 0.2 eV. Each energy had a search for lower electronic states. rev-vdW-DF2's also tested for a magnet, and the other methods have spin only where it found one. Wavenumbers are with the slab held still, so by the reduced mass the stretch of a bond to one of its atoms is too low, by up to about half where that atom is much the lighter. Reactants and products are each at their lowest found, and apart, from runs that aren't among those timed here. Atoms count as bonded within 1.22 times the sum of their covalent radii plus 0.1 Å, and hollows of different stacking aren't told apart.", "search": "The learned potential PET-MAD began 18 scans and 40 guesses with the bonds half made, and refined the lowest, which it also tried at 24 other places. Another learned potential climbed from 32 copies of the lowest tops. DFT tried 2 of the lowest paths, and a lower one may exist. Moves between sites and conformers are taken to be faster than the step. One calculator jumped between all these structures, which is the likely cause of any warning on its trajectory's energy.", "known_errors": ["Against 15 barriers of small molecules on Ru, Rh, Ir and NiAl, derived from measurements (three are those of functionals that match molecular beams, one of them RPBE), the mean absolute error was 0.41 eV (46% of the mean size) in rev-vdW-DF2, 0.50 (55%) in r²SCAN+rVV10, 0.35 (39%) in optB88-vdW and 0.16 (18%) in RPBE. On average rev-vdW-DF2 put the 7 from the gas 0.56 eV (77%) too low, the 5 splittings on the surface 0.29 eV (31%) too low and the 3 recombinations 0.28 eV (22%) too high. In rev-vdW-DF2, 29 differences between them of over 0.2 eV (0.87 on average) were 58% off, and 86% had the right sign. So rev-vdW-DF2 missed our pass mark (0.2 eV and 25%, with differences under 50% off and 85% right in sign). RPBE met it. Trends between faces are barely tested. No measured case had a halogen, a precursor or a large ligand, or was on Mo or a silicide.", "A random 162 steps were searched again on PET-MAD alone, about three times as hard and from another seed. In rev-vdW-DF2 its top was over 0.1 eV lower (about 14% of a typical barrier) in 24, and that much higher in 11. Only 10 of the lower ones were converged saddles that lead to the products, and those were at most 0.5 eV lower.", "As a test of the program alone, VASP made r²SCAN+rVV10 single points on the same structures for 1099 steps of smaller fragments without spin. Its barriers differed from our DFT code's by a mean 0.004 eV (0.6% of their mean size), and by at most 0.03."], "outcome": "The top is a saddle that was converged on DFT's forces, with a negative curvature along its mode. DFT relaxations from its two sides gave the structures before and after it. Those could stop at 0.05 eV/Å, so either may be a shelf and no true minimum.", "top_above_the_reactants_eV": {"rev-vdW-DF2": 0.01, "r²SCAN+rVV10": 0.03, "optB88-vdW": 0.02, "RPBE": 0.02, "range": "0.02 eV, of values near zero (0.02 eV without RPBE)"}, "reaction_energy_eV": {"rev-vdW-DF2": -0.41, "r²SCAN+rVV10": -0.38, "optB88-vdW": -0.39, "RPBE": -0.41, "range": "0.03 eV, 8% of their mean size (0.03 eV without RPBE)", "signs": "agree"}, "rates": {"about": "By transition-state theory, at kT/h over the highest in free energy of the top and the two sides, with no tunnelling, diffusion or count of equivalent paths. Where two fragments meet, a constant is per site, and is to be multiplied by both coverages. The adsorbate's atoms vibrate harmonically on a rigid slab, with imaginary modes and those under 50 cm⁻¹ raised to that, which understates the entropy of what is loosely bound.", "°C": [200, 300, 400], "forward": {"rev-vdW-DF2_zero_point_change_to_the_top_eV": -0.04, "rev-vdW-DF2_prefactor_over_the_top_at_300_°C_per_s": "1.0e+13", "log10_rate_constant_per_s": {"rev-vdW-DF2": [13.0, 13.1, 13.1], "r²SCAN+rVV10": [13.0, 13.1, 13.1], "optB88-vdW": [13.0, 13.1, 13.1], "RPBE": [13.0, 13.1, 13.1], "range": [0.0, 0.0, 0.0], "range_without_RPBE": [0.0, 0.0, 0.0]}}, "backward": {"rev-vdW-DF2_zero_point_change_to_the_top_eV": -0.03, "rev-vdW-DF2_prefactor_over_the_top_at_300_°C_per_s": "1.1e+13", "log10_rate_constant_per_s": {"rev-vdW-DF2": [8.5, 9.4, 10.0], "r²SCAN+rVV10": [8.9, 9.7, 10.3], "optB88-vdW": [8.7, 9.6, 10.2], "RPBE": [8.6, 9.4, 10.1], "range": [0.4, 0.3, 0.3], "range_without_RPBE": [0.4, 0.3, 0.3]}}}, "in_rev-vdW-DF2": {"apart": {"SiH2OC(CH3)(CHC(CH3)(O))*": "C to 1 Ni (×2); O to 2 Ni; C to 2 Ni; Si to 3 Ni; H to 1 Ni", "SiHOC(CH3)(CHC(CH3)(O))*": "C to 1 Ni (×2); O to 2 Ni; C to 2 Ni; Si to 3 Ni", "H*": "H to 3 Ni"}, "along_the_path": {"before": {"eV_against_the_top_on_the_structures_mesh": -0.01, "parting_Si15–H16_Å": 1.8, "bonded": "C to 1 Ni (×2); O to 2 Ni; C to 2 Ni; Si to 3 Ni; H to 1 Ni"}, "top": {"eV_against_the_top_on_the_structures_mesh": 0.0, "parting_Si15–H16_Å": 1.97, "bonded": "C to 1 Ni (×2); O to 2 Ni; C to 2 Ni; Si to 3 Ni; H to 1 Ni"}, "after": {"eV_against_the_top_on_the_structures_mesh": -0.27, "parting_Si15–H16_Å": 2.83, "bonded": "C to 1 Ni (×2); O to 2 Ni; C to 2 Ni; Si to 3 Ni; H to 3 Ni"}}, "at_the_top": {"bonds_to_the_slab_Å": {"C5–Ni(s)": [2.01], "O6–Ni(s)": [1.96, 2.14], "C7–Ni(s)": [2.13, 2.34], "C9–Ni(s)": [2.01], "Si15–Ni(s)": [2.21, 2.21, 2.66], "H16–Ni(s)": [1.52]}, "own_bonds_Å": {"C1–C5": 1.51, "C5–O6": 1.35, "C5–C7": 1.47, "C7–C9": 1.47, "C9–C10": 1.51, "C9–O14": 1.4, "O14–Si15": 1.69, "Si15–H17": 1.5}, "bader_charge_e": -0.26, "bader_charges_e": {"C1": 0.03, "C5": 0.52, "O6": -1.03, "C7": -0.17, "C9": 0.42, "C10": 0.03, "O14": -1.3, "Si15": 1.91}, "work_function_eV": {"clean": 5.33, "with_it": 4.47}, "d_band_centre_of_the_bonded_atoms_when_clean_eV": -1.46, "moment_of_the_cell_μB": {"clean": 41.45, "with_it": 39.18}, "largest_move_of_a_slab_atom_Å": 0.19, "wavenumbers_cm-1": "369i 73 105 113 120 169 199 202 229 240 271 280 304 329 345 354 417 424 482 542 554 587 713 743 772 854 898 960 970 986 999 1062 1159 1191 1224 1285 1341 1349 1392 1407 1422 1432 1732 2121 2720 2899 2926 2969 3003 3012 3057", "structure_Å": "C1 0.00 0.00 2.95; H2 1.08 0.14 2.86; H3 -0.49 0.96 2.78; H4 -0.23 -0.33 3.98; C5 -0.43 -1.07 1.97; O6 0.58 -1.93 1.67; C7 -1.81 -1.56 1.83; H8 -1.89 -2.67 1.94; C9 -3.04 -0.85 2.18; C10 -3.08 0.51 2.83; H11 -2.43 1.25 2.34; H12 -2.80 0.42 3.89; H13 -4.11 0.90 2.78; O14 -4.03 -1.66 2.77; Si15 -5.36 -2.10 1.82; H16 -6.22 -0.37 1.50; H17 -6.27 -2.59 2.90; Ni(s) -0.93 -0.76 0.06; Ni(s) 0.37 -3.04 0.07; Ni(s) 1.56 -0.87 0.09; Ni(s) -2.13 -3.01 0.02; Ni(s) -3.35 -0.81 0.19; Ni(s) -7.04 -3.03 -0.02; Ni(s) -4.60 -3.04 -0.03; Ni(s) -5.85 -0.82 0.09"}}, "run_times": ["a search for a fragment's poses with the learned potential PET-MAD (81 atoms): 645 s on 16 vCPUs (Intel Xeon).", "a search for a step's saddles with the learned potential PET-MAD (81 atoms): 634 s on 16 vCPUs (AMD EPYC).", "rev-vdW-DF2 search for a saddle and its ends in our DFT code, with the learned potential PET-MAD choosing the steps (81 atoms): 4,099 s on 16 vCPUs (Intel Xeon).", "rev-vdW-DF2 relaxation of a slab in our DFT code (64 atoms): 78 s on 16 vCPUs (AMD EPYC).", "rev-vdW-DF2 single point on a slab in our DFT code, with a search for lower electronic states, 3 runs (64 to 81 atoms): 145 to 168 s each on 16 vCPUs (AMD EPYC, Intel Xeon).", "r²SCAN+rVV10 single point on a slab in our DFT code, with a search for lower electronic states, 2 runs (64 to 81 atoms): 550 to 1,371 s each on 16 vCPUs (Intel Xeon).", "optB88-vdW single point on a slab in our DFT code, with a search for lower electronic states, 2 runs (64 to 81 atoms): 158 to 523 s each on 16 vCPUs (AMD EPYC, Intel Xeon).", "RPBE single point on a slab in our DFT code, with a search for lower electronic states, 2 runs (64 to 81 atoms): 209 to 316 s each on 16 vCPUs (AMD EPYC, Intel Xeon).", "searches for saddles and their ends with a learned potential, and not DFT (81 atoms): 21 s on one shared H100.", "rev-vdW-DF2 force constants of an adsorbate by finite differences in our DFT code, 3 runs (81 atoms): 689 to 1,501 s each on 16 vCPUs (AMD EPYC, Intel Xeon)."]}